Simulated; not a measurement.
{"formula": "LuTaO4", "space_group": "P2/c", "property": "Raman spectrum", "method": {"name": "harmonic modes at Γ, from force constants, Born charges and Raman tensors by perturbation theory in r²SCAN, with Placzek's formula for a powder's areas at 532 nm and 300 K, off resonance", "program": "The DFT code, with our own scripts for the modes, their symmetries and their areas", "known_error": "In our tests on 40 insulators, half of 110 measured Raman lines were met within 1.4%, and nine in ten within 7%; the line of largest area was the one that is measured strongest in 8 of 10 crystals (whose spectra we took from memory), and no efficiency was set against a measured one."}, "notes": ["Strongest means of largest area. Widths aren't calculated, and a narrow line may stand taller.", "The values leave out spin–orbit coupling.", "The remaining notes are on the crystal's structure and ground state.", "In a wide-gap oxide of Ti, V, Nb, Ta, Mo or W, the gap in r²SCAN is typically 0 to 15% below the measured edge of absorption, by our tests.", "With spin–orbit coupling a gap in r²SCAN is usually too narrow, so it needn't be nearer the real one than the gap without."], "values": {"lines_allowed_by_symmetry": 18, "strongest_line_cm-1": 821, "strongest_line_percent_of_area": 33, "strongest_line_efficiency_1e-9_per_cm_per_sr": 260, "total_efficiency_1e-9_per_cm_per_sr": 790, "lines": [{"frequency_cm-1": 93, "symmetry": "Ag", "area_percent_of_strongest": 4, "kinetic_energy_and_motion": "Lu 55%, Ta 30%, O 16%"}, {"frequency_cm-1": 98, "symmetry": "Bg", "area_percent_of_strongest": 4, "kinetic_energy_and_motion": "Lu 74%, Ta 20%"}, {"frequency_cm-1": 122, "symmetry": "Bg", "area_percent_of_strongest": 2, "kinetic_energy_and_motion": "Lu 87%"}, {"frequency_cm-1": 141, "symmetry": "Bg", "area_percent_of_strongest": 7, "kinetic_energy_and_motion": "Ta 72%, Lu 18%"}, {"frequency_cm-1": 180, "symmetry": "Bg", "area_percent_of_strongest": 2, "kinetic_energy_and_motion": "Ta 52%, O 45%"}, {"frequency_cm-1": 183, "symmetry": "Ag", "area_percent_of_strongest": 16, "kinetic_energy_and_motion": "Lu 43%, O 35%, Ta 22%"}, {"frequency_cm-1": 212, "symmetry": "Ag", "area_percent_of_strongest": 33, "kinetic_energy_and_motion": "O 67%, Ta 32%"}, {"frequency_cm-1": 284, "symmetry": "Ag", "area_percent_of_strongest": 38, "kinetic_energy_and_motion": "O 89%"}, {"frequency_cm-1": 284, "symmetry": "Bg", "area_percent_of_strongest": 4, "kinetic_energy_and_motion": "O 49%, Ta 34%, Lu 17%"}, {"frequency_cm-1": 349, "symmetry": "Bg", "area_percent_of_strongest": 8, "kinetic_energy_and_motion": "O 99%"}, {"frequency_cm-1": 423, "symmetry": "Ag", "area_percent_of_strongest": 34, "kinetic_energy_and_motion": "O 99%"}, {"frequency_cm-1": 429, "symmetry": "Bg", "area_percent_of_strongest": 5, "kinetic_energy_and_motion": "O 99%"}, {"frequency_cm-1": 514, "symmetry": "Bg", "area_percent_of_strongest": 2, "kinetic_energy_and_motion": "O 99%; stretches Ta–O"}, {"frequency_cm-1": 514, "symmetry": "Ag", "area_percent_of_strongest": 22, "kinetic_energy_and_motion": "O 100%; stretches Ta–O"}, {"frequency_cm-1": 670, "symmetry": "Bg", "area_percent_of_strongest": 20, "kinetic_energy_and_motion": "O 98%; stretches Ta–O"}, {"frequency_cm-1": 672, "symmetry": "Ag", "area_percent_of_strongest": 4, "kinetic_energy_and_motion": "O 97%; stretches Ta–O"}, {"frequency_cm-1": 704, "symmetry": "Bg", "area_percent_of_strongest": 2, "kinetic_energy_and_motion": "O 95%; stretches Ta–O"}, {"frequency_cm-1": 821, "symmetry": "Ag", "area_percent_of_strongest": 100, "kinetic_energy_and_motion": "O 98%; stretches Ta–O"}], "optical_modes_by_where_symmetry_allows_them": {"Raman": "8Ag + 10Bg", "infrared": "7Au + 8Bu"}, "mean_electronic_permittivity": 4.4}, "measured": ["Measured: electronic permittivity 4.18 (M'-type fergusonite, P2/a, ceramic, 300 K, infrared reflectivity fit)."], "structure": {"cell": {"a": 5.054, "b": 5.428, "c": 5.232, "beta": 96.04}, "sites": [["Lu", "2e", 0, 0.2309, 0.25], ["Ta", "2f", 0.5, 0.6967, 0.25], ["O", "4g", 0.2476, 0.0833, 0.595], ["O", "4g", 0.267, 0.4326, -0.0008]], "relaxed_in": "r²SCAN", "starting_structure": "a calculated one from the Materials Project"}, "ground_state": {"method": "r²SCAN", "program": "dft", "energy_above_hull_meV_per_atom": 0, "magnetic_order": "none"}, "notes_on_the_results": {"notes": ["A separate calculation of its harmonic spectrum, by frozen waves, found no imaginary mode at its own wavevectors."]}, "run_times": {"this_property": ["r²SCAN DFPT Γ-point phonons, permittivity and Born charges with their ground state (12 atoms, 72 k-points, 288-point k-mesh for the field's response in a reduced basis): 5.5 min on 16 vCPUs (AMD EPYC).", "r²SCAN DFPT Raman tensors and χ⁽²⁾ with their ground state (12 atoms, 3×3×3 k-mesh, 6×6×6 k-mesh for the field's response in a reduced basis): 8.4 min on 16 vCPUs (AMD EPYC).", "Together these used 3.7 vCPU-hours."]}}